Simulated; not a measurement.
{"formula": "Hg2SnSe4", "space_group": "I-4", "property": "lattice thermal conductivity", "of": {"temperature_K": 300}, "method": {"name": "the phonons' Boltzmann equation with three-phonon, four-phonon and isotope scattering, and wave-like tunnelling between branches, on forces from r²SCAN+rVV10", "program": "The DFT code, phono3py 4.13 and FourPhonon 1.3, with our own scripts for the force constants", "known_error": "In our test of r²SCAN near 300 K on 7 crystals with such strongly damped phonons, it was typically a factor of 1.4 from the measured value, and mostly too low."}, "notes": ["The conductivity is a mean over directions, for the perfect lattice as it is at 0 K, whether or not that survives to this temperature.", "The force constants were fitted to the forces in 206 randomly displaced supercells, with Born charges found by perturbation theory with r²SCAN.", "The strongest bonds set the cubic forces' share, which says little of a loosely held atom.", "The carriers' medians are weighted by the heat that each mode carries, and that of the free path needn't be the product of the other two. These medians follow whichever modes still carry the heat, so more scattering can raise them.", "Branches are counted from the lowest at each wavevector.", "The phonons' mesh has 1,210 wavevectors, and a listed mode's share of the heat is that of all its equivalent wavevectors together. The modes nearest Γ also stand for the longer waves that the mesh misses, so their shares, and those of the lowest frequencies, depend on the mesh. The four-phonon rates are sampled at random, so the lifetime and share of a mode that is scattered mostly that way can be far off.", "Tunnelling between branches is in the conductivity, and is left out of the shares of the heat and of the medians.", "An element's sites are numbered in the order in which the structure lists them.", "Wavevectors q are in the reciprocal axes of the conventional cell.", "The values leave out spin–orbit coupling.", "The remaining notes are on the crystal's structure and ground state.", "Without spin–orbit coupling, a narrow gap in r²SCAN+rVV10 of a compound of Sb, Te, Hg or Tl can be too wide as well as too narrow.", "With spin–orbit coupling a gap in r²SCAN+rVV10 is usually too narrow, so it needn't be nearer the real one than the gap without."], "caution": "Some of these results are doubtful; see the notes after them.", "structure": {"cell": {"a": 5.821, "c": 11.62}, "sites": [["Hg", "2a", 0, 0, 0], ["Hg", "2c", 0, 0.5, 0.25], ["Sn", "2b", 0, 0, 0.5], ["Se", "8g", 0.2069, 0.2734, 0.637]], "relaxed_in": "r²SCAN+rVV10", "starting_structure": "a measured one from the Crystallography Open Database"}, "values": {"conductivity_W_per_m_K": 0.98, "conductivity_by_axis_W_per_m_K": {"a": 1.1, "b": 1.1, "c": 0.78}, "isotopically_pure_conductivity_W_per_m_K": 1.0, "conductivity_in_100_nm_grains_W_per_m_K": 0.64, "conductivity_by_axis_within_one_100_nm_grain_W_per_m_K": {"a": 0.73, "b": 0.73, "c": 0.46}, "frequency_below_which_heat_is_carried_in_100_nm_grains_cm-1": {"50%": 24, "90%": 58}, "percent_of_heat_by_the_lowest_three_branches_in_100_nm_grains": 66, "lattice_thermal_diffusivity_mm2_per_s": 0.69, "isochoric_heat_capacity_MJ_per_m3_K": 1.42, "heat_carriers": {"median_free_path_nm": 42, "median_speed_km_per_s": 1.4, "median_lifetime_ps": 29, "percent_of_heat_capacity_that_carries_half_the_heat": 0.36}, "frequency_below_which_heat_is_carried_cm-1": {"50%": 21, "90%": 44}, "percent_of_heat_by_frequency_cm-1": {"0 to 10": 17, "10 to 20": 31, "20 to 30": 28, "30 to 40": 8, "40 to 50": 8, "50 to 60": 0, "60 to 70": 0, "70 to 80": 2, "over 80": 4}, "percent_of_heat_by_branch": {"1": 26, "2": 24, "3": 28, "4": 5, "5": 6, "6": 4, "7 to 21": 7}, "modes_that_carry_the_most_heat": [{"branch": 3, "at": "q = (1/11, 0, 0)", "equivalent_wavevectors": 4, "frequency_cm-1": 14, "speed_km_per_s": 2.6, "lifetime_ps": 82, "percent_of_heat": 7.5}, {"branch": 3, "at": "q = (1/11, 0, 1/5)", "equivalent_wavevectors": 8, "frequency_cm-1": 21, "speed_km_per_s": 2.5, "lifetime_ps": 40, "percent_of_heat": 6.0}, {"branch": 2, "at": "q = (1/11, 0, 0)", "equivalent_wavevectors": 4, "frequency_cm-1": 10, "speed_km_per_s": 1.7, "lifetime_ps": 130, "percent_of_heat": 5.2}, {"branch": 3, "at": "q = (0, 0, 1/5)", "equivalent_wavevectors": 2, "frequency_cm-1": 14, "speed_km_per_s": 2.4, "lifetime_ps": 100, "percent_of_heat": 4.4}, {"branch": 3, "at": "q = (1/11, 1/11, 0)", "equivalent_wavevectors": 4, "frequency_cm-1": 21, "speed_km_per_s": 2.6, "lifetime_ps": 53, "percent_of_heat": 4.3}, {"branch": 1, "at": "q = (1/11, 0, 0)", "equivalent_wavevectors": 4, "frequency_cm-1": 8, "speed_km_per_s": 1.6, "lifetime_ps": 110, "percent_of_heat": 3.8}, {"branch": 1, "at": "q = (1/11, 0, 1/5)", "equivalent_wavevectors": 8, "frequency_cm-1": 9, "speed_km_per_s": 1.1, "lifetime_ps": 100, "percent_of_heat": 3.0}, {"branch": 2, "at": "q = (1/11, 0, 1/5)", "equivalent_wavevectors": 8, "frequency_cm-1": 15, "speed_km_per_s": 1.8, "lifetime_ps": 31, "percent_of_heat": 2.4}], "heat_capacity_weighted_anharmonic_linewidth_percent_of_frequency": 4.3, "cubic_forces_at_classical_thermal_displacements_percent_of_harmonic": 22, "four_phonon_percent_of_heat_carrying_phonons_scattering": 21, "tunnelling_percent_of_conductivity": 7}, "ground_state": {"method": "r²SCAN+rVV10", "program": "dft", "energy_above_hull_meV_per_atom": 12, "magnetic_order": "none"}, "notes_on_the_results": {"notes": ["The conductivity would be 28% higher without four-phonon scattering, and unchanged in the relaxation-time approximation.", "Our own correction for the longest sound waves, which phono3py's mesh samples poorly, gives 17% of the conductivity.", "The grains' walls are taken to scatter every phonon. The conductivity in grains includes 0.07 W/(m K) of tunnelling, which was calculated again with the walls' scattering added to the modes' widths. The values by axis within one grain include tunnelling.", "Tunnelling isn't calculated again for the mean values without four-phonon scattering and with one isotope of each element, but is held at 0.07 W/(m K).", "By the fitted force constants, the lowest optical mode at Γ is 34 cm⁻¹, moving the atoms mostly perpendicular to c, with 80% of its kinetic energy on Hg (41% on Hg1 and 39% on Hg2) and 19% on Se; and the lowest mode of the waves that double the cell, at q = (1/2, 1/2, 0), is 23 cm⁻¹, with 71% of its kinetic energy on Hg (50% on Hg2 and 21% on Hg1) and 25% on Se. Under 40 cm⁻¹ the fit can be off by tens of cm⁻¹, and can hide a weak instability. A mode can be low because its atoms are heavy, so these shares needn't show which atom is held most loosely.", "At 300 K its phonons are strongly damped. Heat then also shifts their frequencies, which is left out, and can change the value by a third or more.", "A separate calculation of its harmonic spectrum, by frozen waves, found no imaginary mode at its own wavevectors."]}, "run_times": {"this_property": ["Drawing of randomly displaced supercells: 1 s on 4 vCPUs (AMD EPYC).", "r²SCAN+rVV10 single point, 154 runs: from 7 s (35 atoms, 6 k-points) to 20 s (35 atoms, 16 k-points) on 16 vCPUs (AMD EPYC), summing to 31 min.", "r²SCAN+rVV10 single point, 56 runs: from 17 s (21 atoms, 9 k-points) to 33 s (28 atoms, 2×2×2 k-mesh) on 4 vCPUs (AMD EPYC), summing to 23 min.", "r²SCAN DFPT permittivity and Born charges with their ground state (7 atoms, 200 k-points, further k-points of its own for the field's response): 90 s on 16 vCPUs (AMD EPYC).", "phono3py and FourPhonon, phonon Boltzmann transport with three-phonon scattering and randomly sampled four-phonon processes, after a fit of force constants to given forces (7 atoms, 1,210 three-phonon q-points): 5.6 min on 16 vCPUs (AMD EPYC).", "Together these used 12 vCPU-hours."]}}